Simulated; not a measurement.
{"material": "amorphous Dy₂Si₂O₇ on SiGe₃", "family": "amorphous insulators on silicon, germanium and other cubic channels", "design": {"channel": "SiGe3", "host": "Dy", "guest": "Si", "share": 0.5, "nitrogen": 0}, "what": "one periodic stack of amorphous Dy₂Si₂O₇ and SiGe₃(001), with two interfaces", "formula": "Dy22Ge64O93Si46", "method": "A stack is periodic, with two abrupt interfaces on SiGe₃(001), and has no native oxide, interlayer, hydrogen or fixed charge. The insulator has just enough extra anions to take the electrons of the faces' cut bonds. The channel is an unstrained, ordered cell of eight atoms, and not a random alloy. The insulator was melted and quenched between the faces by the learned potential PET-MAD, with every mass set to 25 u, under restraints that keep the channel whole, its back bonds free of anions, the anions apart and the film unpolarised. Then r²SCAN relaxed it for up to about eight steps at one k-point, with the channel's inner planes held, and lined up the two sides by the potentials at their atoms. The insulator's edges are medians over 6 cells of the glass alone, which PET-MAD quenched and r²SCAN relaxed. They are from PBE0 with 1/ε∞ of exact exchange, in one snapshot of PET-MAD's zero-point and 300 K vibrations. The channel's edges are HSE06's at r²SCAN's lattice, with the valence edge raised as spin–orbit coupling raises r²SCAN's. The code is our DFT code, but for the channel's lattice and spin–orbit shift and the glass's ε∞, which are VASP's.", "check_against_measurements": {"summary": "This method failed its check, against internal photoemission from one group on 12 channels and photoemission from seven groups on silicon. Between channels, a change in the insulator's conduction edge over the channel's valence edge was 0.68 eV off (root mean square), where 0.5 was allowed and predicting no change gives 0.70. A change of insulator was 0.69 eV off for electrons, against 0.64, and 0.87 for holes, against 0.92. Without silica, both were about twice as far off as predicting no change. Against internal photoemission, the conduction edges of insulators other than silica lay 0.5 eV too low on silicon, on average, and 0.5 eV too high on germanium. Barriers for holes were 0.7 eV too high on average, and Al₂O₃'s and HfO₂'s on silicon 0.9 to 2.3 eV too high. Nine of the alloy channels weren't compared, SiGe among them. The channel's gap, which the barrier for electrons subtracts, is unchecked, as are the density, the permittivity and the bonds.", "properties": {}}, "known_limit": "Where our DFT code holds a lanthanide's 4f shell in the core, it uses pslibrary's PAW files with an added f projector. That projector was set by agreement with VASP, so a repeat in VASP isn't wholly independent.", "caveats": ["The potential feels no long-range field, and it sets where the ions near the interface end up, and so the interface's dipole. Melting eight pairs again in r²SCAN moved their mean barriers by up to 0.7 eV, and the standard errors leave that out.", "A stack has a gap if r²SCAN gives it over 0.3 eV at its one k-point. The others are averaged in, and the mean is unsound if they are the majority.", "The learned potential treated Dy as Y. DFT has Dy with its 4f shell in the core, so the edges leave out any 4f levels.", "By our own rule, a cell is partly crystallised if its cations' strongest Bragg peak is over half a perfect crystal's. Glassy ones have 0.15 to 0.4 of it, and some lie between.", "The hybrid's gaps of these glasses can miss those of real films by about 2 eV either way. Silica's is 9.9 eV against a measured 8.9 (Afanas'ev and Stesmans, 2000)."], "this_stack": {"electron_barrier_ev": 3.121, "hole_barrier_ev": 3.32, "r2scan_gap_at_one_k_point_ev": 0.333}, "mean_of_all_stacks": {"electron_barrier_ev": 3.109, "hole_barrier_ev": 3.332, "percent_with_a_gap": 90.0}, "partly_crystallised": false, "strongest_bragg_peak_of_the_cations": 0.244, "mean_atom_of_the_channel_faces": {"bonds_to_insulator_anions": 2.0, "bonds_to_insulator_cations": 0.0, "bonds_along_the_face": 0.0, "share_with_under_four_bonds": 0.062}, "largest_force_left_ev_angstrom": 0.077, "quench_ps": 13.8, "structure_from_learned_potential": {"lattice_angstrom": [[11.229, 0.0, 0.0], [0.0, 11.229, 0.0], [0.0, 0.0, 31.862]], "sites_fractional": [["Ge", 0.0426, 0.0099, 0.4523], ["Ge", 0.3066, 0.3142, 0.4558], ["Ge", 0.9943, 0.4892, 0.4466], ["Ge", 0.2792, 0.7681, 0.4337], ["Ge", 0.4804, 0.9868, 0.4293], ["Ge", 0.8029, 0.2935, 0.4404], ["Ge", 0.5082, 0.509, 0.4283], ["Ge", 0.7001, 0.7272, 0.441], ["Ge", 0.3591, 0.1411, 0.3972], ["Ge", 0.3768, 0.6282, 0.3874], ["Ge", 0.8913, 0.1209, 0.4028], ["Ge", 0.8624, 0.6191, 0.4011], ["Si", 0.1394, 0.3796, 0.4012], ["Si", 0.1287, 0.8822, 0.3973], ["Si", 0.637, 0.3665, 0.3952], ["Si", 0.6288, 0.8775, 0.3916], ["Si", 0.2479, 0.0029, 0.3528], ["Si", 0.2463, 0.498, 0.3521], ["Si", 0.7597, 0.005, 0.3545], ["Si", 0.7483, 0.4978, 0.3527], ["Ge", 0.0095, 0.2522, 0.3564], ["Ge", 0.998, 0.7504, 0.357], ["Ge", 0.5012, 0.2495, 0.3532], ["Ge", 0.5056, 0.7567, 0.3487], ["Ge", 0.1264, 0.1236, 0.3084], ["Ge", 0.3736, 0.3764, 0.3084], ["Ge", 0.1264, 0.6236, 0.3084], ["Ge", 0.3736, 0.8764, 0.3084], ["Ge", 0.6264, 0.1236, 0.3084], ["Ge", 0.8736, 0.3764, 0.3084], ["Ge", 0.6264, 0.6236, 0.3084], ["Ge", 0.8736, 0.8764, 0.3084], ["Ge", 0.0014, 0.9986, 0.2633], ["Ge", 0.2486, 0.2514, 0.2633], ["Ge", 0.0014, 0.4986, 0.2633], ["Ge", 0.2486, 0.7514, 0.2633], ["Ge", 0.5014, 0.9986, 0.2633], ["Ge", 0.7486, 0.2514, 0.2633], ["Ge", 0.5014, 0.4986, 0.2633], ["Ge", 0.7486, 0.7514, 0.2633], ["Ge", 0.3736, 0.1236, 0.2193], ["Ge", 0.3736, 0.6236, 0.2193], ["Ge", 0.8736, 0.1236, 0.2193], ["Ge", 0.8736, 0.6236, 0.2193], ["Si", 0.1264, 0.3764, 0.2193], ["Si", 0.1264, 0.8764, 0.2193], ["Si", 0.6264, 0.3764, 0.2193], ["Si", 0.6264, 0.8764, 0.2193], ["Si", 0.2486, 0.9986, 0.1762], ["Si", 0.2486, 0.4986, 0.1762], ["Si", 0.7486, 0.9986, 0.1762], ["Si", 0.7486, 0.4986, 0.1762], ["Ge", 0.0014, 0.2514, 0.1762], ["Ge", 0.0014, 0.7514, 0.1762], ["Ge", 0.5014, 0.2514, 0.1762], ["Ge", 0.5014, 0.7514, 0.1762], ["Ge", 0.1264, 0.1236, 0.1322], ["Ge", 0.3736, 0.3764, 0.1322], ["Ge", 0.1264, 0.6236, 0.1322], ["Ge", 0.3736, 0.8764, 0.1322], ["Ge", 0.6264, 0.1236, 0.1322], ["Ge", 0.8736, 0.3764, 0.1322], ["Ge", 0.6264, 0.6236, 0.1322], ["Ge", 0.8736, 0.8764, 0.1322], ["Ge", 0.0045, 0.998, 0.0848], ["Ge", 0.2509, 0.2531, 0.0832], ["Ge", 0.0069, 0.4963, 0.0865], ["Ge", 0.2501, 0.7502, 0.0861], ["Ge", 0.5011, 0.0025, 0.086], ["Ge", 0.745, 0.2571, 0.0899], ["Ge", 0.5045, 0.496, 0.0839], ["Ge", 0.7551, 0.7458, 0.0863], ["Ge", 0.3774, 0.1262, 0.0372], ["Ge", 0.3743, 0.6235, 0.0405], ["Ge", 0.8702, 0.1363, 0.0478], ["Ge", 0.8782, 0.6143, 0.042], ["Si", 0.1368, 0.3881, 0.0385], ["Si", 0.1331, 0.8729, 0.0392], ["Si", 0.6375, 0.3727, 0.0398], ["Si", 0.6409, 0.884, 0.0461], ["Si", 0.2752, 0.9773, 0.9954], ["Si", 0.2446, 0.5243, 0.9903], ["Si", 0.7534, 0.0177, 0.003], ["Si", 0.77, 0.4846, 0.995], ["Ge", 0.9742, 0.2822, 0.004], ["Ge", 0.0218, 0.7202, 0.9975], ["Ge", 0.5455, 0.2201, 0.9935], ["Ge", 0.4945, 0.7802, 0.0049], ["Si", 0.0325, 0.8825, 0.6795], ["Si", 0.3054, 0.1965, 0.6818], ["Dy", 0.9358, 0.4826, 0.8196], ["O", 0.9705, 0.5883, 0.597], ["Si", 0.4774, 0.1275, 0.5102], ["O", 0.594, 0.8724, 0.5559], ["O", 0.5897, 0.1553, 0.5418], ["O", 0.4468, 0.6296, 0.7725], ["O", 0.9628, 0.0057, 0.6876], ["O", 0.3229, 0.4849, 0.9502], ["O", 0.1593, 0.7941, 0.8787], ["O", 0.3785, 0.0768, 0.5436], ["Si", 0.2033, 0.4471, 0.7739], ["Dy", 0.1883, 0.1496, 0.5404], ["Dy", 0.4952, 0.987, 0.5927], ["Dy", 0.9947, 0.2158, 0.7094], ["Si", 0.7511, 0.4148, 0.6795], ["O", 0.0488, 0.6301, 0.4691], ["O", 0.2586, 0.6628, 0.6692], ["O", 0.7072, 0.5598, 0.958], ["Si", 0.0342, 0.8033, 0.8516], ["O", 0.8878, 0.3782, 0.6921], ["Si", 0.6824, 0.4828, 0.8629], ["O", 0.2582, 0.074, 0.8227], ["Si", 0.8204, 0.9822, 0.8714], ["O", 0.6303, 0.2258, 0.8645], ["O", 0.4277, 0.2664, 0.6643], ["O", 0.0916, 0.3351, 0.5694], ["Dy", 0.8227, 0.6872, 0.6188], ["O", 0.547, 0.1291, 0.7817], ["O", 0.397, 0.9003, 0.9839], ["O", 0.2261, 0.5735, 0.8022], ["O", 0.2588, 0.7122, 0.485], ["O", 0.0023, 0.4147, 0.4968], ["Dy", 0.2693, 0.4484, 0.8704], ["Si", 0.7134, 0.7938, 0.6979], ["O", 0.3902, 0.8703, 0.4481], ["O", 0.5376, 0.0325, 0.4782], ["O", 0.7442, 0.2217, 0.4862], ["O", 0.3485, 0.1434, 0.7276], ["O", 0.5435, 0.3026, 0.9461], ["O", 0.1473, 0.1059, 0.4763], ["O", 0.5492, 0.752, 0.9528], ["Si", 0.9071, 0.1363, 0.5955], ["O", 0.8743, 0.6263, 0.7683], ["O", 0.8528, 0.0108, 0.6103], ["O", 0.322, 0.7857, 0.8218], ["O", 0.4259, 0.9415, 0.7424], ["O", 0.8271, 0.1396, 0.7385], ["Si", 0.1783, 0.5558, 0.6894], ["O", 0.8696, 0.3873, 0.9773], ["O", 0.222, 0.3265, 0.5052], ["O", 0.14, 0.6196, 0.9798], ["O", 0.1394, 0.4882, 0.6466], ["Dy", 0.1392, 0.6637, 0.6063], ["Si", 0.5594, 0.2057, 0.664], ["O", 0.7201, 0.8918, 0.891], ["O", 0.6391, 0.0845, 0.9787], ["O", 0.4228, 0.2352, 0.484], ["O", 0.9979, 0.8113, 0.7243], ["O", 0.0566, 0.8654, 0.8066], ["O", 0.818, 0.7978, 0.5613], ["O", 0.7014, 0.8453, 0.6509], ["O", 0.2475, 0.4838, 0.7266], ["O", 0.2096, 0.0178, 0.9526], ["Si", 0.3188, 0.6806, 0.7861], ["O", 0.5975, 0.1136, 0.6273], ["O", 0.5593, 0.4264, 0.8831], ["O", 0.9468, 0.9, 0.8783], ["O", 0.9053, 0.2793, 0.8262], ["O", 0.953, 0.7488, 0.9499], ["Si", 0.1394, 0.6633, 0.507], ["Si", 0.9388, 0.6741, 0.7268], ["O", 0.9361, 0.2141, 0.6368], ["O", 0.8117, 0.2099, 0.5658], ["O", 0.183, 0.9326, 0.596], ["Dy", 0.7186, 0.1988, 0.8052], ["O", 0.2691, 0.3535, 0.8043], ["Si", 0.7319, 0.1483, 0.5291], ["O", 0.8527, 0.0994, 0.8982], ["O", 0.1767, 0.9139, 0.6809], ["O", 0.7749, 0.4949, 0.637], ["O", 0.3753, 0.2863, 0.8831], ["Dy", 0.4031, 0.7782, 0.7025], ["O", 0.9913, 0.9229, 0.4928], ["O", 0.596, 0.728, 0.7146], ["O", 0.6729, 0.2932, 0.6674], ["O", 0.3755, 0.8892, 0.8918], ["O", 0.6758, 0.476, 0.7162], ["O", 0.1723, 0.5429, 0.536], ["O", 0.8245, 0.6923, 0.6933], ["Dy", 0.8166, 0.6958, 0.9065], ["O", 0.4812, 0.1103, 0.9093], ["O", 0.2615, 0.757, 0.7482], ["Dy", 0.7645, 0.0419, 0.6732], ["Si", 0.7201, 0.8692, 0.5326], ["O", 0.6525, 0.6244, 0.8731], ["Dy", 0.6399, 0.5877, 0.7649], ["O", 0.0957, 0.1501, 0.8823], ["Dy", 0.2256, 0.9543, 0.7745], ["O", 0.2951, 0.0943, 0.6437], ["O", 0.8561, 0.9673, 0.9737], ["Dy", 0.0115, 0.024, 0.9348], ["O", 0.8187, 0.465, 0.8819], ["Dy", 0.9874, 0.9057, 0.5604], ["Dy", 0.9361, 0.2872, 0.8958], ["O", 0.048, 0.5967, 0.7091], ["Si", 0.2536, 0.9551, 0.6386], ["O", 0.0823, 0.4081, 0.8662], ["Dy", 0.1121, 0.2187, 0.8163], ["O", 0.597, 0.614, 0.457], ["O", 0.1781, 0.2543, 0.6872], ["O", 0.0662, 0.4003, 0.7726], ["O", 0.7571, 0.9015, 0.7271], ["O", 0.3529, 0.6432, 0.8861], ["Si", 0.1177, 0.4089, 0.5275], ["O", 0.1007, 0.7501, 0.5446], ["O", 0.0119, 0.2095, 0.9575], ["Si", 0.5185, 0.2559, 0.8957], ["O", 0.073, 0.0935, 0.7629], ["O", 0.3819, 0.8838, 0.6409], ["O", 0.8018, 0.0153, 0.8223], ["Si", 0.305, 0.7755, 0.873], ["Dy", 0.9713, 0.4105, 0.6242], ["Dy", 0.292, 0.0923, 0.8878], ["O", 0.7222, 0.8051, 0.4873], ["O", 0.7694, 0.0078, 0.526], ["O", 0.7027, 0.4561, 0.8128], ["Dy", 0.9108, 0.9751, 0.7649], ["O", 0.9562, 0.6806, 0.8541], ["O", 0.003, 0.7996, 0.6387], ["O", 0.0191, 0.1009, 0.5655], ["Si", 0.4765, 0.0786, 0.7427], ["Dy", 0.5469, 0.9382, 0.9224], ["O", 0.5677, 0.1059, 0.7023], ["O", 0.387, 0.451, 0.4582], ["Dy", 0.5113, 0.57, 0.9278]]}, "structure_after_r2scan": {"lattice_angstrom": [[11.229, 0.0, 0.0], [0.0, 11.229, 0.0], [0.0, 0.0, 31.862]], "sites_fractional": [["Ge", 0.0312, 0.0025, 0.4516], ["Ge", 0.303, 0.3006, 0.4569], ["Ge", 0.979, 0.4793, 0.4475], ["Ge", 0.2757, 0.7625, 0.4366], ["Ge", 0.478, 0.9791, 0.4339], ["Ge", 0.8032, 0.2921, 0.442], ["Ge", 0.5071, 0.4996, 0.4299], ["Ge", 0.6948, 0.7208, 0.4416], ["Ge", 0.3654, 0.1348, 0.397], ["Ge", 0.374, 0.6226, 0.3904], ["Ge", 0.886, 0.1204, 0.4032], ["Ge", 0.8618, 0.6188, 0.4], ["Si", 0.1292, 0.3797, 0.4], ["Si", 0.1271, 0.8766, 0.399], ["Si", 0.6386, 0.3636, 0.3963], ["Si", 0.6251, 0.875, 0.3923], ["Si", 0.2453, 0.0002, 0.3542], ["Si", 0.2447, 0.4958, 0.3527], ["Si", 0.7575, 0.0033, 0.3553], ["Si", 0.7466, 0.4963, 0.3529], ["Ge", 0.0064, 0.2484, 0.3559], ["Ge", 0.9977, 0.7494, 0.3566], ["Ge", 0.5017, 0.2514, 0.3535], ["Ge", 0.5011, 0.7526, 0.3502], ["Ge", 0.1264, 0.1236, 0.3084], ["Ge", 0.3736, 0.3764, 0.3084], ["Ge", 0.1264, 0.6236, 0.3084], ["Ge", 0.3736, 0.8764, 0.3084], ["Ge", 0.6264, 0.1236, 0.3084], ["Ge", 0.8736, 0.3764, 0.3084], ["Ge", 0.6264, 0.6236, 0.3084], ["Ge", 0.8736, 0.8764, 0.3084], ["Ge", 0.0014, 0.9986, 0.2633], ["Ge", 0.2486, 0.2514, 0.2633], ["Ge", 0.0014, 0.4986, 0.2633], ["Ge", 0.2486, 0.7514, 0.2633], ["Ge", 0.5014, 0.9986, 0.2633], ["Ge", 0.7486, 0.2514, 0.2633], ["Ge", 0.5014, 0.4986, 0.2633], ["Ge", 0.7486, 0.7514, 0.2633], ["Ge", 0.3736, 0.1236, 0.2193], ["Ge", 0.3736, 0.6236, 0.2193], ["Ge", 0.8736, 0.1236, 0.2193], ["Ge", 0.8736, 0.6236, 0.2193], ["Si", 0.1264, 0.3764, 0.2193], ["Si", 0.1264, 0.8764, 0.2193], ["Si", 0.6264, 0.3764, 0.2193], ["Si", 0.6264, 0.8764, 0.2193], ["Si", 0.2486, 0.9986, 0.1762], ["Si", 0.2486, 0.4986, 0.1762], ["Si", 0.7486, 0.9986, 0.1762], ["Si", 0.7486, 0.4986, 0.1762], ["Ge", 0.0014, 0.2514, 0.1762], ["Ge", 0.0014, 0.7514, 0.1762], ["Ge", 0.5014, 0.2514, 0.1762], ["Ge", 0.5014, 0.7514, 0.1762], ["Ge", 0.1264, 0.1236, 0.1322], ["Ge", 0.3736, 0.3764, 0.1322], ["Ge", 0.1264, 0.6236, 0.1322], ["Ge", 0.3736, 0.8764, 0.1322], ["Ge", 0.6264, 0.1236, 0.1322], ["Ge", 0.8736, 0.3764, 0.1322], ["Ge", 0.6264, 0.6236, 0.1322], ["Ge", 0.8736, 0.8764, 0.1322], ["Ge", 0.0028, 0.998, 0.0854], ["Ge", 0.2496, 0.2521, 0.084], ["Ge", 0.0039, 0.4968, 0.0872], ["Ge", 0.2476, 0.7503, 0.0862], ["Ge", 0.4987, 0.0026, 0.0863], ["Ge", 0.7442, 0.2567, 0.0905], ["Ge", 0.5017, 0.4959, 0.0848], ["Ge", 0.752, 0.7471, 0.0872], ["Ge", 0.3711, 0.1224, 0.0373], ["Ge", 0.3691, 0.6194, 0.0407], ["Ge", 0.8652, 0.132, 0.0483], ["Ge", 0.8704, 0.6125, 0.0433], ["Si", 0.1295, 0.3832, 0.0395], ["Si", 0.1254, 0.8697, 0.039], ["Si", 0.6307, 0.3696, 0.0411], ["Si", 0.6347, 0.8811, 0.0459], ["Si", 0.2674, 0.9735, 0.9961], ["Si", 0.2333, 0.5193, 0.9926], ["Si", 0.7457, 0.0153, 0.0035], ["Si", 0.7614, 0.4804, 0.9971], ["Ge", 0.9668, 0.2782, 0.0048], ["Ge", 0.0122, 0.7158, 0.9983], ["Ge", 0.5379, 0.2165, 0.9953], ["Ge", 0.4879, 0.7755, 0.0055], ["Si", 0.0092, 0.8633, 0.6825], ["Si", 0.285, 0.1709, 0.6825], ["Dy", 0.9098, 0.473, 0.8218], ["O", 0.9523, 0.576, 0.5966], ["Si", 0.4683, 0.1148, 0.518], ["O", 0.5797, 0.8539, 0.5559], ["O", 0.5849, 0.1677, 0.542], ["O", 0.4245, 0.6205, 0.7718], ["O", 0.9419, 0.9885, 0.6894], ["O", 0.307, 0.4741, 0.9521], ["O", 0.1393, 0.7844, 0.8803], ["O", 0.3796, 0.053, 0.5526], ["Si", 0.1795, 0.4353, 0.7772], ["Dy", 0.1902, 0.151, 0.5376], ["Dy", 0.4811, 0.9475, 0.5998], ["Dy", 0.9762, 0.1971, 0.7084], ["Si", 0.7302, 0.3947, 0.6782], ["O", 0.0467, 0.6187, 0.4676], ["O", 0.231, 0.6482, 0.6723], ["O", 0.6956, 0.5542, 0.9604], ["Si", 0.0135, 0.7937, 0.8533], ["O", 0.8665, 0.3575, 0.6904], ["Si", 0.6596, 0.4732, 0.8647], ["O", 0.2345, 0.0611, 0.8232], ["Si", 0.8039, 0.9738, 0.8732], ["O", 0.6093, 0.2185, 0.8647], ["O", 0.4061, 0.2393, 0.6635], ["O", 0.0814, 0.3245, 0.5686], ["Dy", 0.8046, 0.6711, 0.6182], ["O", 0.5292, 0.109, 0.7818], ["O", 0.389, 0.8957, 0.9846], ["O", 0.2102, 0.5586, 0.8066], ["O", 0.2526, 0.7039, 0.4874], ["O", 0.9796, 0.4156, 0.4997], ["Dy", 0.2458, 0.4375, 0.8733], ["Si", 0.6894, 0.7803, 0.6967], ["O", 0.3833, 0.8674, 0.4524], ["O", 0.5296, 0.0315, 0.4824], ["O", 0.7493, 0.2144, 0.4872], ["O", 0.3291, 0.1182, 0.7282], ["O", 0.5285, 0.2955, 0.9474], ["O", 0.1381, 0.0926, 0.4771], ["O", 0.5381, 0.744, 0.9532], ["Si", 0.909, 0.1203, 0.5958], ["O", 0.8421, 0.6122, 0.7687], ["O", 0.8483, 0.9971, 0.61], ["O", 0.3071, 0.7717, 0.8246], ["O", 0.4074, 0.919, 0.745], ["O", 0.8057, 0.1238, 0.7385], ["Si", 0.1503, 0.5405, 0.6915], ["O", 0.8619, 0.3846, 0.9795], ["O", 0.1964, 0.3262, 0.5], ["O", 0.1313, 0.6162, 0.9814], ["O", 0.1136, 0.4731, 0.6487], ["Dy", 0.1196, 0.6593, 0.6082], ["Si", 0.5391, 0.1824, 0.6633], ["O", 0.7037, 0.8835, 0.893], ["O", 0.6318, 0.0846, 0.9801], ["O", 0.375, 0.2069, 0.497], ["O", 0.9698, 0.7945, 0.7271], ["O", 0.0354, 0.8544, 0.8082], ["O", 0.805, 0.7886, 0.5614], ["O", 0.6762, 0.8343, 0.6499], ["O", 0.2203, 0.4711, 0.7296], ["O", 0.2002, 0.0151, 0.9536], ["Si", 0.2976, 0.6678, 0.789], ["O", 0.5801, 0.0901, 0.6269], ["O", 0.5363, 0.4165, 0.8845], ["O", 0.9302, 0.8931, 0.8802], ["O", 0.8831, 0.2679, 0.8278], ["O", 0.9363, 0.736, 0.9514], ["Si", 0.1304, 0.6526, 0.5071], ["Si", 0.91, 0.6583, 0.7274], ["O", 0.9356, 0.1971, 0.6373], ["O", 0.8145, 0.198, 0.5666], ["O", 0.1665, 0.8756, 0.6037], ["Dy", 0.6982, 0.1843, 0.8058], ["O", 0.2432, 0.3384, 0.807], ["Si", 0.7259, 0.1447, 0.5303], ["O", 0.8361, 0.0916, 0.8996], ["O", 0.1535, 0.8942, 0.6868], ["O", 0.7542, 0.4779, 0.6366], ["O", 0.3547, 0.2767, 0.8852], ["Dy", 0.3805, 0.7518, 0.7078], ["O", 0.9716, 0.916, 0.491], ["O", 0.5755, 0.7098, 0.7137], ["O", 0.6522, 0.2717, 0.6661], ["O", 0.3556, 0.8804, 0.8937], ["O", 0.6547, 0.4522, 0.716], ["O", 0.1608, 0.5337, 0.5368], ["O", 0.7992, 0.6774, 0.6926], ["Dy", 0.7941, 0.6896, 0.9095], ["O", 0.4645, 0.1032, 0.9107], ["O", 0.2335, 0.7417, 0.7522], ["Dy", 0.7477, 0.0261, 0.6719], ["Si", 0.7065, 0.8611, 0.5334], ["O", 0.6303, 0.6133, 0.8769], ["Dy", 0.6206, 0.5702, 0.7633], ["O", 0.0783, 0.1417, 0.8832], ["Dy", 0.2017, 0.9425, 0.7742], ["O", 0.2691, 0.0649, 0.6457], ["O", 0.8469, 0.9623, 0.9741], ["Dy", 0.0009, 0.0202, 0.9349], ["O", 0.7948, 0.4514, 0.8839], ["Dy", 0.9747, 0.893, 0.5578], ["Dy", 0.9144, 0.2807, 0.8971], ["O", 0.0192, 0.5793, 0.7111], ["Si", 0.2344, 0.9234, 0.6442], ["O", 0.0577, 0.4017, 0.8691], ["Dy", 0.0871, 0.2049, 0.8171], ["O", 0.5942, 0.6073, 0.4584], ["O", 0.1618, 0.2352, 0.6889], ["O", 0.0413, 0.3942, 0.7766], ["O", 0.7341, 0.8873, 0.7259], ["O", 0.332, 0.6342, 0.89], ["Si", 0.1001, 0.4035, 0.5275], ["O", 0.0833, 0.7378, 0.5438], ["O", 0.9979, 0.2046, 0.9578], ["Si", 0.4995, 0.2493, 0.897], ["O", 0.0491, 0.0792, 0.7638], ["O", 0.3653, 0.8582, 0.6481], ["O", 0.7825, 0.0049, 0.824], ["Si", 0.2853, 0.7654, 0.8753], ["Dy", 0.9523, 0.396, 0.6231], ["Dy", 0.2757, 0.0841, 0.8876], ["O", 0.7121, 0.804, 0.4868], ["O", 0.7524, 0.001, 0.5286], ["O", 0.6814, 0.4504, 0.8146], ["Dy", 0.8865, 0.9615, 0.7654], ["O", 0.9323, 0.6728, 0.8563], ["O", 0.9773, 0.7785, 0.6428], ["O", 0.0259, 0.0835, 0.5676], ["Si", 0.4584, 0.0554, 0.7432], ["Dy", 0.5278, 0.9299, 0.9227], ["O", 0.5473, 0.0835, 0.702], ["O", 0.4012, 0.424, 0.4622], ["Dy", 0.4913, 0.5617, 0.9299]]}, "definitions": "The barrier for holes is the channel's valence edge less the insulator's, and that for electrons is the insulator's conduction edge less the channel's. By our own rule, the glass's valence edge passes over one filled level for every 20 anions, which in oxides usually puts it 0.2 to 0.7 eV under the highest, and with nitrogen can put it further. Its conduction edge passes over up to as many empty levels that are spread over fewer than ten atoms.", "run_times": ["r²SCAN and HSE06 on the channel's crystal in our DFT code (8 atoms): 227 s on 16 vCPUs (AMD EPYC).", "melt, quench and vibrations of the glass with PET-MAD, 6 runs (110 atoms): 1,764 to 3,794 s each on 4 vCPUs (AMD EPYC).", "r²SCAN relaxation of the glass in our DFT code, 6 runs (110 atoms): 126 to 556 s each on 16 vCPUs (AMD EPYC, Intel Xeon).", "levels of the glass in our DFT code, once with HSE06 and twice with dielectric-dependent PBE0, 6 runs (110 atoms): 210 to 660 s each on 16 vCPUs (AMD EPYC, Intel Xeon).", "melt and quench of the insulator on the channel with PET-MAD, 10 runs (225 atoms): 1,137 to 1,587 s each on 16 vCPUs (AMD EPYC).", "r²SCAN relaxation of the stack in our DFT code, 10 runs (225 atoms): 158 to 414 s each on 16 vCPUs (AMD EPYC, Intel Xeon)."]}